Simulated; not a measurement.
{"formula": "CsRbMoSe4", "space_group": "P2_1/m", "property": "refractive index and optical absorption", "method": {"name": "r²SCAN+rVV10 by independent particles, moved to HSE06's gap, without excitons, local fields, phonons or spin–orbit coupling", "program": "dft", "known_error": "In our tests on 54 crystals with direct gaps over 1.2 eV, it missed the refractive index measured below the gap by 3% on average, while Abbe numbers were about a quarter too high, and absorption near the edge was often only half the measured."}, "notes": ["The onsets share the error of HSE06's gap. In our tests on 150 semiconductors to which it gave 1 to 4 eV, HSE06 missed the measured gap by 0.3 eV on average, and was up to about 1 eV too narrow in ionic ones.", "Coordinates of k are in the reciprocal axes of the conventional cell.", "The remaining notes are on the crystal's structure and ground state.", "The gap in r²SCAN+rVV10 is typically 20 to 30% too narrow, by our tests."], "values": {"refractive_index_at_long_wavelengths": 2.46, "electronic_permittivity": 6.05, "refractive_index_at_589_nm": 3.3, "refractive_index_at_589_nm_by_polarisation": {"at 13° from c": 3.04, "along b": 3.32, "at 32° from a": 3.54}, "birefringence_at_long_wavelengths": 0.09, "birefringence_at_589_nm": 0.494, "abbe_number": null, "onset_of_direct_absorption_at_1_per_μm_eV": 1.97, "onset_above_band_gap_eV": 0.08, "onset_of_direct_absorption_at_10_per_μm_eV": 2.2, "direct_absorption_at_589_nm_per_μm": 5.0, "efficiency_of_an_ideal_solar_cell_0.5_μm_thick_by_direct_absorption_percent": 22.5}, "structure": {"cell": {"a": 6.867, "b": 7.275, "c": 10.155, "beta": 108.59}, "sites": [["Cs", "2e", 0.2588, 0.25, 0.3872], ["Rb", "2e", 0.6908, 0.25, 0.9848], ["Mo", "2e", 0.117, 0.25, 0.773], ["Se", "2e", 0.1979, 0.25, 0.0143], ["Se", "2e", 0.7646, 0.25, 0.6668], ["Se", "4f", 0.2578, 0.5062, 0.7044]], "relaxed_in": "r²SCAN+rVV10", "starting_structure": "a calculated one from the Alexandria database"}, "ground_state": {"method": "r²SCAN+rVV10", "program": "dft", "energy_above_hull_meV_per_atom": 3, "magnetic_order": "none"}, "notes_on_the_results": {"notes": ["Every transition is moved up by 0.46 eV, which makes the least direct gap 1.93 eV, as in HSE06. The band gap in HSE06 is 1.88 eV, and without phonons nothing is absorbed between the two.", "The transition across r²SCAN+rVV10's least direct gap, at a point near k = (0.42, 0, −0.06), is weak: its Kane energy 2|p|²/m is 0.04 eV, as a mean over polarisations. The first transition at that point whose mean Kane energy is 1 eV or more lies 1.89 eV higher.", "Some polarisation reaches 1 per μm at 1.94 eV, and at 2.13 eV all of them do, a spread of 0.19 eV. The first polarisation lies along b and the last at 13° from c, 90° apart.", "Up to 9 eV, the mean ε₂, smoothed by 0.1 eV, has peaks of 7.4 at 2.4 eV, 8.6 at 3.8 eV, 4.8 at 4.8 eV and 4.9 at 6.1 eV.", "Light of 589 nm lies above the direct gap, so the index there is the real part of a complex one, which we haven't tested and which can change fast with the wavelength. The mean index doesn't rise from 656 nm to 486, where it is 2.96 and 2.79, so it has no Abbe number.", "Sunlight (AM1.5G) offers 17.4 mA/cm² above the band gap of 1.88 eV, of which a film 500 nm thick on a mirror, with no reflection at its front, absorbs 15.4. With only the radiative loss of a perfect absorber with that gap, a film's efficiency would be 22.5%."]}, "run_times": {"this_property": ["HSE06 single point with band energies (14 atoms, 36 k-points, bands at 8 k-points): 47 s on 32 vCPUs (Intel Xeon).", "r²SCAN+rVV10 single point with independent-particle optics (14 atoms, 36 k-points, 189 bands, k·p interpolation between the k-points): 2.3 min on 4 vCPUs (Intel Xeon).", "r²SCAN+rVV10 single point with independent-particle optics (14 atoms, 36 k-points, 1 k-point for the optics, 34 empty bands): 68 s on 4 vCPUs (Intel Xeon).", "Together these used 39 vCPU-minutes."]}}